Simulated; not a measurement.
{"material": "amorphous SiO₂/largely crystalline HfO₂ with an oxide layer of 75% Ti and 25% C", "family": "dipole layers between amorphous silica and largely crystalline hafnia", "design": {"dopant": "Ti", "codopant": "C", "share": 25}, "added_cations_1e14_per_cm2": {"C": 1.81, "Ti": 5.44}, "method": "Learned potentials made this structure. NEP89 quenched the two films, and PET-MAD relaxed them, and then, with every mass set to 25 u, melted the middle of the stack at 5000 K, held it at 3200 K for 4.5 ps, cooled it to 1400 K in 9 ps and then to 100 K, and relaxed it. r²SCAN at 500 eV (PAW, Γ point, dipole correction) then relaxed it for up to 12 steps, towards 0.12 eV/Å. Atoms tagged 0 stayed where the potentials put them, and those tagged 2 moved as one body. The undoped stacks' and crystalline oxides' values were calculated beforehand in the DFT code, with the same PAW files. A threshold shift is the vacuum step of a blank, which is the same stack with a layer of HfO₂, less this stack's. In trials with C alone, no chain of bonds joined the silica to the hafnia in 12 of 16 cells. The shift of such a cell is that of two separate faces with the oxide between them, and not of a bonded gate stack. About half of the carbon was free CO₂.", "check_against_measurements": "This method missed its check: for six elements, differences between mean shifts were 0.32 V off, where 0.25 was allowed and predicting no change gives 0.44. That supports a large change's direction, and not its size. The other quantities are unchecked. No measured shift was compared for C. Measured with Ti alone, in other stacks: about +0.25 V for 1 nm of its oxide (Maeng et al., Applied Physics Letters 96, 082905, 2010).", "limits": "There is no silicon channel, gate metal or fixed charge, and the layer was put at the interface by hand. The potentials have no explicit long-range electrostatics. PET-MAD's energies favour large dipoles more than r²SCAN's do, so it probably exaggerates differences between layers. The slab's free faces can set its gap. The melt's height is fixed by an assumed volume for each oxide, which the added thickness mostly repeats.", "note": "This is one small glass. Its step scatters from glass to glass by 0.6 to 1.2 V, depending on the layer, so only the mean of many is a prediction. A state's shares are as the DFT code divides it among the atoms, and another division would give other shares.", "zero_of_the_shifts": "The blank only adds HfO₂ to HfO₂, which should shift nothing, yet its vacuum step lies 0.26 ± 0.05 V from that of the stack with no layer, for an unknown cause. So the zero of these shifts is unsure by about that much, and those from the blank were mostly more negative than the measured ones. This layer's mean shift is negative from the blank and positive from the stack with no layer, so the calculation doesn't show which way it moves a threshold.", "threshold_shift_of_all_cells_V": {"mean": -0.143, "standard_error": 0.059, "cells": 124, "mean_from_the_stack_with_no_layer": 0.131}, "r2SCAN": {"vacuum_step_hafnia_less_silica_eV": -1.22, "slab_gap_eV": 3.051, "highest_filled_state_shares": {"O": 0.95, "Si": 0.0, "Hf": 0.04, "C": 0.0, "Ti": 0.01}, "lowest_empty_state_shares": {"O": 0.24, "Si": 0.0, "Hf": 0.04, "C": 0.0, "Ti": 0.72}, "threshold_shift_V": 0.424, "largest_force_left_eV_per_angstrom": 0.13, "dopants": {"C": {"effective_coordination_number": 2.82, "oxygen_bond_angstrom": 1.274, "share_of_its_oxygens_on_Si": 0.5, "share_of_its_oxygens_on_Hf": 0.0}, "Ti": {"effective_coordination_number": 5.02, "oxygen_bond_angstrom": 1.915, "share_of_its_oxygens_on_Si": 0.15, "share_of_its_oxygens_on_Hf": 0.78}}, "Si_O_Si_bridges": 43, "oxygens_on_one_Si": 10, "O_O_bonds": 0}, "structure_from_the_learned_potentials": {"cell_angstrom": [10.5, 10.5, 29.0], "elements": "O Si O O Si O O O Si O O O Si Si O O Si O O Si Si Si O O O O O O O Si Si O O Si O Si Si O Si O O O O O O O Si O O Si O Si O Si O Si O O O Si O O O Si O O Si Si O O O O O O Hf O O Hf O Hf O Hf O O Hf O O O O O O Hf O O Hf Hf O O Hf O Hf O O O O O O Hf Hf Hf O Hf O Hf Hf O Hf O O O O Hf O O O Hf Hf O O Hf O O O Hf O O Hf O O O Hf O O O C Ti O O O O Ti O O O Ti O O O C O Ti Ti O O O Ti O O", "tags": "111010011110011110000000011011011100110100001000111110100110100100001011222122221211212122112121111122112111112221121122112212211222121112221221111111111111111111111111", "positions_angstrom": [[10.16, 0.666, 12.59], [8.906, 8.628, 11.637], [6.022, 6.236, 8.95], [5.727, 4.44, 7.235], [4.119, 7.08, 11.937], [9.86, 3.636, 5.835], [4.069, 10.345, 7.573], [7.935, 7.768, 10.584], [0.914, 0.641, 11.597], [6.886, 3.891, 9.633], [4.408, 5.514, 12.382], [3.89, 1.062, 5.231], [5.192, 7.603, 6.019], [5.864, 1.242, 10.813], [1.062, 4.249, 12.112], [3.214, 5.752, 8.918], [1.659, 6.114, 9.145], [2.062, 2.992, 5.584], [9.553, 6.292, 5.993], [6.739, 4.906, 8.392], [4.602, 10.347, 6.028], [10.162, 10.208, 6.461], [0.714, 2.523, 7.771], [4.682, 3.587, 5.147], [3.867, 2.398, 7.49], [5.167, 5.462, 14.929], [2.206, 1.49, 12.158], [0.279, 1.008, 5.663], [8.99, 2.428, 9.116], [8.505, 8.655, 9.284], [3.622, 2.554, 5.87], [1.361, 7.45, 10.001], [4.743, 2.249, 11.444], [5.21, 4.634, 13.512], [6.201, 0.14, 6.196], [4.479, 6.776, 8.863], [1.3, 8.085, 11.493], [0.556, 1.385, 10.2], [4.22, 1.172, 8.515], [3.158, 1.199, 9.721], [7.399, 4.626, 5.259], [4.439, 8.884, 5.321], [8.222, 4.952, 7.706], [5.248, 6.187, 5.224], [5.68, 1.235, 9.19], [1.017, 6.368, 7.7], [5.783, 4.693, 5.642], [9.318, 7.638, 8.328], [6.739, 4.455, 12.986], [8.295, 4.035, 13.015], [5.151, 7.999, 12.795], [3.177, 2.137, 11.058], [6.253, 3.033, 16.55], [8.778, 4.847, 6.159], [10.456, 8.198, 20.007], [7.301, 9.563, 6.698], [8.658, 9.953, 5.92], [9.067, 5.393, 13.67], [2.544, 7.403, 12.299], [10.303, 7.266, 7.084], [7.364, 1.766, 11.077], [10.142, 0.188, 8.015], [4.367, 7.405, 7.389], [8.067, 3.01, 10.299], [7.586, 9.566, 8.301], [0.325, 8.695, 6.43], [10.347, 1.604, 8.782], [0.586, 2.57, 6.156], [8.797, 3.858, 11.478], [6.732, 8.081, 6.296], [9.318, 9.624, 10.36], [4.338, 7.477, 10.346], [8.743, 9.574, 21.839], [5.243, 6.851, 22.038], [1.744, 8.325, 23.424], [7.005, 5.332, 20.234], [3.485, 1.929, 23.848], [10.49, 0.488, 22.318], [5.236, 4.321, 21.841], [10.49, 5.737, 22.325], [5.596, 10.255, 11.399], [5.245, 8.324, 23.428], [1.601, 5.487, 18.33], [9.565, 10.058, 15.214], [6.991, 0.487, 22.325], [3.485, 5.438, 20.18], [6.989, 1.926, 23.853], [8.997, 2.726, 18.205], [10.493, 9.62, 23.791], [1.741, 6.85, 22.036], [4.442, 4.869, 17.851], [7.243, 1.632, 17.984], [1.74, 1.601, 22.032], [8.852, 0.234, 18.143], [8.737, 3.073, 23.429], [1.874, 9.325, 19.648], [7.073, 0.326, 20.212], [9.132, 5.699, 18.137], [5.006, 9.3, 16.55], [3.458, 0.283, 20.187], [1.738, 3.072, 23.425], [6.996, 9.62, 23.801], [5.031, 10.027, 14.661], [3.666, 2.886, 19.53], [3.493, 7.181, 23.848], [6.668, 0.905, 13.499], [9.17, 8.222, 17.785], [3.152, 1.285, 18.226], [5.512, 1.683, 15.064], [3.311, 6.713, 18.387], [10.49, 1.926, 23.849], [3.491, 5.737, 22.323], [8.742, 6.851, 22.037], [8.662, 0.787, 13.859], [1.816, 4.024, 19.691], [8.74, 1.604, 22.036], [8.722, 4.277, 19.654], [10.444, 5.525, 20.211], [3.495, 9.623, 23.799], [10.494, 7.178, 23.852], [5.98, 10.49, 17.99], [8.625, 9.352, 19.751], [5.248, 9.571, 21.843], [5.241, 1.6, 22.039], [1.372, 0.255, 18.286], [8.744, 8.324, 23.426], [6.99, 5.736, 22.326], [3.677, 9.734, 18.032], [7.44, 0.803, 15.972], [3.49, 0.487, 22.322], [6.981, 4.369, 23.802], [1.747, 9.572, 21.838], [10.374, 0.312, 20.222], [5.237, 3.075, 23.427], [3.672, 8.073, 19.87], [1.617, 7.874, 18.194], [5.286, 9.495, 19.724], [8.732, 4.323, 21.844], [6.995, 7.177, 23.853], [1.738, 4.322, 21.842], [5.221, 4.262, 19.753], [10.483, 4.369, 23.798], [3.486, 4.372, 23.799], [0.946, 4.876, 9.957], [8.732, 5.867, 14.83], [5.731, 4.858, 16.532], [7.997, 9.282, 12.843], [1.533, 9.666, 11.386], [7.832, 5.313, 15.573], [6.73, 3.023, 19.314], [6.025, 9.588, 13.022], [0.008, 2.996, 20.118], [1.518, 2.622, 18.185], [4.726, 3.149, 13.995], [8.046, 6.849, 17.0], [2.639, 3.622, 10.629], [9.273, 6.902, 15.309], [10.283, 7.898, 12.131], [1.514, 4.241, 11.009], [6.599, 6.043, 17.619], [8.494, 9.722, 16.54], [0.11, 6.813, 18.774], [8.655, 2.778, 13.939], [4.345, 7.492, 16.874], [6.912, 8.336, 19.565], [10.484, 1.627, 18.846], [4.103, 1.289, 16.446], [7.056, 8.494, 16.302]]}, "structure_after_r2SCAN": {"cell_angstrom": [10.5, 10.5, 29.0], "elements": "O Si O O Si O O O Si O O O Si Si O O Si O O Si Si Si O O O O O O O Si Si O O Si O Si Si O Si O O O O O O O Si O O Si O Si O Si O Si O O O Si O O O Si O O Si Si O O O O O O Hf O O Hf O Hf O Hf O O Hf O O O O O O Hf O O Hf Hf O O Hf O Hf O O O O O O Hf Hf Hf O Hf O Hf Hf O Hf O O O O Hf O O O Hf Hf O O Hf O O O Hf O O Hf O O O Hf O O O C Ti O O O O Ti O O O Ti O O O C O Ti Ti O O O Ti O O", "tags": "111010011110011110000000011011011100110100001000111110100110100100001011222122221211212122112121111122112111112221121122112212211222121112221221111111111111111111111111", "positions_angstrom": [[10.22, 0.671, 12.577], [8.939, 8.668, 11.621], [6.022, 6.233, 8.956], [5.727, 4.44, 7.235], [4.158, 7.185, 11.896], [9.86, 3.636, 5.835], [4.069, 10.345, 7.573], [7.969, 7.783, 10.592], [0.958, 0.669, 11.576], [6.876, 3.881, 9.618], [4.523, 5.627, 12.27], [3.89, 1.062, 5.231], [5.192, 7.603, 6.019], [5.915, 1.262, 10.77], [1.122, 4.238, 12.106], [3.222, 5.756, 8.936], [1.662, 6.115, 9.143], [2.062, 2.992, 5.584], [9.553, 6.292, 5.993], [6.739, 4.906, 8.392], [4.602, 10.347, 6.028], [10.162, 10.208, 6.461], [0.714, 2.523, 7.771], [4.682, 3.587, 5.147], [3.867, 2.398, 7.49], [5.399, 5.696, 14.761], [2.247, 1.51, 12.15], [0.279, 1.008, 5.663], [8.961, 2.397, 9.017], [8.515, 8.664, 9.28], [3.622, 2.554, 5.87], [1.358, 7.446, 9.998], [4.791, 2.242, 11.437], [5.414, 4.818, 13.379], [6.201, 0.14, 6.196], [4.479, 6.776, 8.863], [1.327, 8.122, 11.47], [0.559, 1.439, 10.202], [4.22, 1.172, 8.515], [3.174, 1.2, 9.729], [7.399, 4.626, 5.259], [4.439, 8.884, 5.321], [8.222, 4.952, 7.706], [5.248, 6.187, 5.224], [5.694, 1.266, 9.156], [1.017, 6.368, 7.7], [5.783, 4.693, 5.642], [9.318, 7.638, 8.328], [6.923, 4.659, 12.787], [8.452, 4.137, 12.841], [5.146, 8.12, 12.789], [3.225, 2.152, 11.053], [6.463, 3.247, 16.409], [8.778, 4.847, 6.159], [10.456, 8.361, 19.862], [7.301, 9.563, 6.698], [8.658, 9.953, 5.92], [9.362, 5.44, 13.425], [2.581, 7.46, 12.275], [10.303, 7.266, 7.084], [7.417, 1.779, 11.03], [10.142, 0.188, 8.015], [4.367, 7.405, 7.389], [8.095, 3.012, 10.218], [7.586, 9.566, 8.301], [0.325, 8.695, 6.43], [10.347, 1.604, 8.782], [0.586, 2.57, 6.156], [8.919, 3.874, 11.31], [6.732, 8.081, 6.296], [9.33, 9.654, 10.335], [4.346, 7.561, 10.301], [8.779, 9.777, 21.671], [5.28, 7.054, 21.871], [1.78, 8.529, 23.256], [7.056, 5.49, 20.042], [3.522, 2.133, 23.68], [10.526, 0.692, 22.15], [5.273, 4.525, 21.674], [10.526, 5.941, 22.157], [5.674, 10.259, 11.322], [5.282, 8.528, 23.261], [1.63, 5.625, 18.177], [9.578, 10.193, 15.196], [7.028, 0.69, 22.158], [3.525, 5.632, 20.023], [7.025, 2.13, 23.685], [9.038, 2.849, 18.07], [10.53, 9.824, 23.624], [1.778, 7.054, 21.868], [4.543, 5.048, 17.744], [7.37, 1.724, 17.877], [1.776, 1.805, 21.864], [9.064, 0.397, 18.024], [8.774, 3.277, 23.261], [1.834, 9.497, 19.552], [7.065, 0.554, 19.95], [9.262, 5.789, 17.944], [5.341, 9.189, 16.351], [3.497, 0.428, 20.011], [1.774, 3.276, 23.258], [7.033, 9.824, 23.634], [5.106, 10.184, 14.651], [3.688, 3.069, 19.437], [3.529, 7.384, 23.68], [6.711, 0.979, 13.398], [9.146, 8.315, 17.661], [3.259, 1.474, 18.13], [5.646, 1.863, 15.015], [3.328, 6.852, 18.268], [10.526, 2.129, 23.681], [3.527, 5.941, 22.155], [8.778, 7.055, 21.87], [8.701, 0.888, 13.806], [1.844, 4.177, 19.549], [8.776, 1.807, 21.868], [8.753, 4.428, 19.48], [10.477, 5.694, 20.057], [3.532, 9.826, 23.632], [10.531, 7.382, 23.685], [6.691, 10.106, 17.671], [8.636, 9.471, 19.59], [5.285, 9.775, 21.675], [5.278, 1.803, 21.871], [1.538, 0.357, 18.108], [8.78, 8.528, 23.258], [7.027, 5.94, 22.159], [4.272, 10.104, 17.816], [7.535, 1.03, 15.826], [3.527, 0.691, 22.154], [7.017, 4.572, 23.635], [1.784, 9.776, 21.671], [10.531, 0.455, 20.066], [5.274, 3.278, 23.26], [3.702, 8.314, 19.632], [1.654, 8.045, 18.086], [5.394, 9.631, 19.552], [8.768, 4.527, 21.677], [7.031, 7.38, 23.686], [1.774, 4.525, 21.674], [5.284, 4.412, 19.604], [10.519, 4.572, 23.631], [3.522, 4.576, 23.632], [0.981, 4.861, 9.952], [9.081, 5.888, 14.607], [5.788, 4.976, 16.38], [8.035, 9.346, 12.813], [1.568, 9.7, 11.309], [8.136, 5.356, 15.297], [6.759, 3.162, 19.136], [6.089, 9.683, 12.978], [0.038, 3.155, 19.948], [1.577, 2.766, 18.056], [4.95, 3.35, 13.908], [8.272, 6.878, 16.67], [2.705, 3.641, 10.623], [9.679, 6.871, 15.133], [10.32, 7.962, 12.126], [1.566, 4.241, 11.0], [6.798, 6.14, 17.32], [8.475, 9.813, 16.489], [0.155, 6.952, 18.628], [8.725, 2.876, 13.786], [4.394, 7.559, 16.767], [6.98, 8.428, 19.725], [10.575, 1.749, 18.677], [4.286, 1.777, 16.46], [7.291, 8.415, 15.851]]}, "run_times": ["melt and quench of 2 cells with the learned potential PET-MAD, 64 runs (168 atoms): 2,254 to 6,858 s each on 4 vCPUs (AMD EPYC, Intel Xeon).", "r²SCAN relaxation, 124 runs (168 atoms): 97 to 1,110 s each on 16 vCPUs (AMD EPYC, Intel Xeon).", "HSE06 single point, 4 runs (168 atoms): 434 to 783 s each on 16 vCPUs (AMD EPYC, Intel Xeon)."]}